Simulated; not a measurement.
{"formula": "RbMgRhF6", "space_group": "Imma", "property": "spin–orbit splittings at the band edges", "method": {"name": "r²SCAN with spin–orbit coupling", "program": "dft", "known_error": "In our tests on 11 semiconductors with no atom heavier than tellurium, r²SCAN's split-off energies were typically 5% under the measured ones (in Carrier and Wei, arXiv:cond-mat/0403409), while its gaps are usually too narrow, and its spin splittings have had only one test against measurement (Sakano et al., arXiv:1205.3005)."}, "notes": ["The bands, and so the gap, were made self-consistent with spin–orbit coupling, with no atom moved.", "The crystal has an inversion, which with time reversal keeps every level twofold, so no band's spins are split.", "Coordinates of k are in the reciprocal axes of the conventional cell.", "The remaining notes are on the crystal's structure and ground state.", "In our tests on compounds of Rh, Ir, Pd, Pt or Au with oxygen or a halogen, the gap in r²SCAN was typically 30 to 50% narrower than HSE06's, which may itself be too wide."], "values": {"r²SCAN_gap_without_the_coupling_eV": 1.87, "r²SCAN_gap_with_the_coupling_eV": 1.83, "valence_top_at": "zone-boundary point k = (0, 0, 1)", "conduction_bottom_at": "Γ", "valence_spin_splitting_meV": 0, "valence_spin_splitting_coefficient_α_eV_Å": 0, "conduction_spin_splitting_meV": 0, "conduction_spin_splitting_coefficient_α_eV_Å": 0}, "structure": {"cell": {"a": 7.206, "b": 7.247, "c": 10.395}, "sites": [["Rb", "4e", 0, 0.25, 0.6558], ["Mg", "4a", 0, 0, 0], ["Rh", "4c", 0.25, 0.25, 0.25], ["F", "4e", 0, 0.25, 0.3308], ["F", "4e", 0, 0.25, 0.9394], ["F", "16j", 0.1984, 0.0464, 0.1293]], "relaxed_in": "r²SCAN", "starting_structure": "a calculated one from the Alexandria database"}, "ground_state": {"method": "r²SCAN", "program": "dft", "energy_above_hull_meV_per_atom": 0, "magnetic_order": "none"}, "notes_on_the_results": {"notes": ["Without the coupling, the valence edge at the zone-boundary point k = (0, 0, 1) has three levels within 193 meV. With it, the second pair of levels there lies 224 meV lower than the first, and the third 271 meV lower. The closest fit to one threefold level has a split-off energy of 163 meV, with the reverse of the coupling's sign in p orbitals. That doesn't count as a value, since the fit misses one of the levels by 16 meV.", "Without the coupling, the conduction edge isn't a threefold level that lies clear of the other bands, so it gets no split-off energy."]}, "run_times": {"this_property": ["r²SCAN+SOC single point with band energies (18 atoms, 48 k-points, with a search for the band edges over many further k-points): 15 s on 16 vCPUs (AMD EPYC)."]}}